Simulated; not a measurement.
{"formula": "CaPdSb", "space_group": "P-6m2", "property": "Mössbauer parameters", "of": {"nucleus": "121Sb"}, "method": {"name": "r²SCAN", "program": "dft", "known_error": "In our tests its isomer shifts missed 16 measured ones by 0.5 mm/s on average, and its quadrupole couplings missed 83 measured ones of various elements, three of them Sb's, by 10% in the median."}, "notes": ["The parameters are for atoms at rest. Velocities are for the γ ray of 37.13 keV. The coupling is eQVzz, for the ground level's tabulated quadrupole moment Q of −543 mb (Stone, IAEA, INDC(NDS)-0833, 2021).", "The isomer shift is against InSb, from the density at the nucleus by a straight line that is fitted to the measured shifts of 16 sites. In our tests that line put InSb itself at +0.47 mm/s, and not at zero. How well it ranks similar crystals hasn't been tested.", "Spin–orbit coupling is left out, which can move the gradients at and beside Sb. In our tests it moved some heavy elements' by next to nothing, and Bi's in Bi₂Se₃ by over half."], "caution": "The crystal's structure or ground state is in some doubt; see the notes after the results.", "structure": {"cell": {"a": 4.6, "c": 3.827}, "sites": [["Ca", "1a", 0, 0, 0], ["Pd", "1d", "1/3", "2/3", 0.5], ["Sb", "1f", "2/3", "1/3", 0.5]], "relaxed_in": "r²SCAN", "starting_structure": "a calculated one from the Alexandria database"}, "values": {"sites": {"Sb": {"isomer_shift_mm_per_s": 1.13, "quadrupole_coupling_mm_per_s": -7.3, "Vzz_1e21_V_per_m2": 16.6, "asymmetry": 0, "Vzz_axis": "along c"}}}, "ground_state": {"method": "r²SCAN", "program": "dft", "energy_above_hull_meV_per_atom": 43, "magnetic_order": "none"}, "notes_on_the_results": {"notes": ["By Löwdin's projections, Sb's valence shell holds 1.56 s and 3.80 p electrons, of which the p orbital along the axis of Vzz holds 1.19 electrons, and the two across it 1.31 each on average. These counts move charge from anions to cations, so they compare only between sites with like neighbours, and to about 0.03 electron. In our tests an imbalance of under 0.2 electron followed the gradient poorly. In a few test crystals an s electron was worth about −19 mm/s of shift, and a p electron +1.", "The remaining notes are on the crystal's structure and ground state.", "The crystal lies 43 meV per atom above another structure of this formula, one from the Materials Project in space group Pnma."]}, "run_times": {"this_property": ["r²SCAN single point with electric field gradients (3 atoms, 16,704 k-points): 6 s on 16 vCPUs (AMD EPYC).", "r²SCAN single point with electric field gradients (3 atoms, 6,804 k-points): 37 s on 4 vCPUs (Intel Xeon).", "r²SCAN single point (3 atoms, 4,050 k-points): 30 s on 4 vCPUs (Intel Xeon).", "Together these used 6.1 vCPU-minutes."]}}